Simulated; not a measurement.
{"material": "amorphous SiO₂/largely crystalline HfO₂ with an oxide layer of Hg, at 3.6×10¹⁴ cations/cm²", "family": "thinner and thicker dipole layers between amorphous silica and largely crystalline hafnia", "design": {"dopant": "Hg", "codopant": null, "share": 50, "cations": 4}, "added_cations_1e14_per_cm2": {"Hg": 3.63}, "method": "Learned potentials made this structure. NEP89 quenched the two films, and PET-MAD relaxed them, and then, with every mass set to 25 u, melted the middle of the stack at 5000 K, held it at 3200 K for 4.5 ps, cooled it to 1400 K in 9 ps and then to 100 K, and relaxed it. r²SCAN at 500 eV (PAW, Γ point, dipole correction) then relaxed it for up to 12 steps, towards 0.12 eV/Å. Atoms tagged 0 stayed where the potentials put them, and those tagged 2 moved as one body. The undoped stacks' and crystalline oxides' values were calculated beforehand in the DFT code, with the same PAW files. A threshold shift is the vacuum step of a blank, which is the same stack with a layer of HfO₂, less this stack's. The blank's layer has as many cations as this one. What HSE06 adds to the blank is taken from a blank with eight. No cell was tested for whether bonds still join the silica to the hafnia.", "check_against_measurements": "At this dose the method failed its check. With La, Al and Y, mean shifts from the blank were 0.165 V off, where predicting no shift gives 0.166, though the three came out in the measured order. From the stack with no layer, which wasn't the check's zero, they were 0.05 V off. The measured values were interpolated or scaled from other doses, and the other elements and quantities are unchecked at this one. No measured shift was compared for Hg.", "limits": "There is no silicon channel, gate metal or fixed charge, and the layer was put at the interface by hand. The potentials have no explicit long-range electrostatics. PET-MAD's energies favour large dipoles more than r²SCAN's do, so it probably exaggerates differences between layers. The slab's free faces can set its gap. The melt's height is fixed by an assumed volume for each oxide, which the added thickness mostly repeats.", "note": "This is one small glass. Its step scatters from glass to glass by 0.6 to 1.2 V, depending on the layer, so only the mean of many is a prediction. A state's shares are as the DFT code divides it among the atoms, and another division would give other shares.", "zero_of_the_shifts": "The blank only adds HfO₂ to HfO₂, which should shift nothing, yet its vacuum step lies 0.21 ± 0.05 V from that of the stack with no layer, for an unknown cause. So the zero of these shifts is unsure by about that much, and those from the blank were mostly more negative than the measured ones.", "threshold_shift_of_all_cells_V": {"mean": -0.625, "standard_error": 0.087, "cells": 96, "mean_from_the_stack_with_no_layer": -0.365}, "r2SCAN": {"vacuum_step_hafnia_less_silica_eV": -1.054, "slab_gap_eV": 2.629, "highest_filled_state_shares": {"O": 0.96, "Si": 0.0, "Hf": 0.04, "Hg": 0.0}, "lowest_empty_state_shares": {"O": 0.5, "Si": 0.01, "Hf": 0.08, "Hg": 0.41}, "threshold_shift_V": -0.066, "largest_force_left_eV_per_angstrom": 0.821, "dopants": {"Hg": {"effective_coordination_number": 2.3, "oxygen_bond_angstrom": 2.07, "share_of_its_oxygens_on_Si": 0.33, "share_of_its_oxygens_on_Hf": 0.67}}, "Si_O_Si_bridges": 44, "oxygens_on_one_Si": 8, "O_O_bonds": 0}, "HSE06_on_that_structure": {"vacuum_step_hafnia_less_silica_eV": -1.113, "slab_gap_eV": 3.776}, "structure_from_the_learned_potentials": {"cell_angstrom": [10.5, 10.5, 28.0], "elements": "O O O O Si O O Si O O O Si O O Si O O Si O O O O O O O O O O Si O Si O Si O O Si O Si O O O O Si O Si O O Si O O Si Si Si O O Si O O O O O Si Si O Si Si O Si Si Si O O O O O O O O O O O Hf Hf O Hf Hf O O O O O O O O O O O O O Hf O Hf O Hf O O O Hf O O O O Hf O O O O O Hf O Hf O Hf Hf Hf Hf Hf Hf Hf Hf O O O Hf Hf O O Hf O O O Hf O Hf O O Hg Hg O O Hg Hg", "tags": "10111101010011110011001101001001100010001001010101010111000000010100100111211111222121211122212122222212121112221111221211211111212212222222111211111111", "positions_angstrom": [[0.9, 1.917, 10.087], [8.316, 8.392, 5.623], [4.536, 3.484, 11.894], [0.716, 10.481, 12.44], [1.359, 0.345, 13.913], [6.972, 4.129, 11.192], [6.318, 6.711, 5.445], [5.913, 2.863, 11.306], [1.421, 1.264, 5.699], [6.593, 10.355, 10.597], [6.534, 1.057, 6.124], [5.37, 5.598, 6.136], [3.973, 10.103, 10.322], [4.188, 5.07, 9.821], [8.927, 7.439, 10.966], [1.199, 1.885, 14.34], [9.181, 1.003, 5.765], [1.27, 0.757, 8.996], [7.915, 10.117, 13.051], [8.915, 1.151, 10.994], [0.269, 9.429, 5.899], [5.67, 9.144, 5.931], [7.881, 6.752, 11.991], [3.644, 7.519, 9.472], [2.613, 5.385, 7.74], [5.414, 5.901, 12.125], [7.86, 4.992, 8.301], [8.038, 2.604, 7.481], [4.188, 5.044, 11.467], [3.978, 0.631, 5.899], [2.709, 4.539, 6.355], [9.498, 6.191, 10.157], [3.697, 8.541, 10.791], [3.137, 3.019, 6.653], [5.168, 0.045, 8.197], [8.206, 8.943, 8.524], [1.018, 9.876, 9.828], [0.126, 0.5, 6.282], [1.202, 4.577, 5.763], [2.591, 0.856, 8.069], [2.914, 10.442, 13.818], [9.595, 8.329, 7.945], [6.825, 8.054, 6.206], [2.821, 5.555, 12.115], [2.78, 1.459, 6.568], [5.441, 2.011, 9.986], [8.992, 4.563, 5.961], [6.95, 5.415, 12.255], [10.44, 6.802, 5.971], [6.665, 1.785, 12.3], [10.389, 5.257, 6.444], [0.895, 9.305, 11.341], [3.793, 6.082, 8.58], [10.159, 8.252, 11.649], [9.374, 3.541, 9.885], [7.582, 0.538, 11.701], [3.939, 5.173, 5.468], [8.042, 10.459, 7.958], [7.034, 8.044, 7.835], [0.086, 0.824, 7.894], [4.993, 6.322, 7.537], [9.786, 8.22, 6.33], [7.77, 4.099, 6.951], [8.227, 8.589, 10.084], [9.235, 4.966, 9.17], [5.282, 0.389, 9.764], [6.305, 4.276, 6.293], [5.329, 0.082, 6.574], [9.996, 2.39, 10.829], [7.97, 1.132, 6.846], [10.423, 5.112, 8.078], [2.244, 8.465, 11.539], [0.721, 5.605, 17.619], [10.263, 3.039, 12.283], [5.645, 7.109, 22.501], [8.889, 7.143, 18.815], [9.927, 1.476, 16.623], [3.494, 3.702, 18.94], [5.25, 4.06, 15.333], [7.276, 5.437, 17.11], [8.408, 1.857, 20.739], [1.688, 8.854, 22.128], [4.274, 0.106, 21.028], [7.427, 4.885, 13.695], [9.522, 3.607, 21.028], [2.476, 5.419, 18.703], [5.686, 5.352, 20.545], [6.98, 0.491, 18.066], [1.764, 2.989, 17.171], [3.107, 7.548, 14.761], [8.087, 7.103, 22.554], [2.836, 0.105, 22.552], [3.159, 5.356, 20.74], [4.099, 1.793, 16.841], [0.395, 7.107, 22.5], [9.313, 4.284, 16.075], [5.645, 3.605, 22.503], [0.438, 8.853, 20.542], [2.836, 3.605, 22.555], [1.687, 5.355, 22.127], [8.087, 0.104, 22.552], [6.94, 8.854, 22.129], [4.681, 8.417, 12.079], [1.688, 1.853, 22.128], [10.47, 6.855, 14.714], [0.436, 5.356, 20.541], [9.362, 0.016, 18.849], [7.921, 8.947, 18.418], [3.83, 6.892, 18.934], [3.159, 1.856, 20.739], [8.41, 8.854, 20.738], [8.407, 5.356, 20.738], [5.274, 10.438, 17.254], [7.396, 2.265, 16.178], [9.132, 3.565, 18.805], [3.278, 5.484, 16.861], [8.086, 3.606, 22.555], [5.686, 1.847, 20.546], [4.131, 8.943, 13.942], [0.435, 1.846, 20.544], [9.258, 5.356, 17.906], [0.55, 9.968, 15.007], [6.938, 1.853, 22.13], [1.626, 6.653, 15.736], [0.293, 9.798, 17.013], [7.195, 4.194, 15.513], [8.587, 1.724, 18.03], [3.472, 3.695, 16.033], [4.273, 3.606, 21.032], [0.43, 3.073, 15.739], [2.836, 7.105, 22.553], [5.687, 8.853, 20.545], [5.334, 9.864, 15.277], [9.524, 0.106, 21.026], [6.939, 5.355, 22.13], [3.159, 8.855, 20.738], [0.396, 3.607, 22.497], [4.274, 7.107, 21.029], [5.646, 0.106, 22.501], [0.395, 0.105, 22.5], [4.146, 0.163, 18.878], [2.843, 1.695, 18.482], [1.846, 4.433, 15.003], [9.524, 7.106, 21.026], [1.313, 8.137, 16.998], [8.852, 9.107, 16.706], [7.483, 0.772, 14.76], [9.306, 8.441, 14.123], [1.53, 0.378, 18.057], [6.106, 8.621, 17.692], [5.593, 6.301, 18.002], [1.299, 4.307, 12.262]]}, "structure_after_r2SCAN": {"cell_angstrom": [10.5, 10.5, 28.0], "elements": "O O O O Si O O Si O O O Si O O Si O O Si O O O O O O O O O O Si O Si O Si O O Si O Si O O O O Si O Si O O Si O O Si Si Si O O Si O O O O O Si Si O Si Si O Si Si Si O O O O O O O O O O O Hf Hf O Hf Hf O O O O O O O O O O O O O Hf O Hf O Hf O O O Hf O O O O Hf O O O O O Hf O Hf O Hf Hf Hf Hf Hf Hf Hf Hf O O O Hf Hf O O Hf O O O Hf O Hf O O Hg Hg O O Hg Hg", "tags": "10111101010011110011001101001001100010001001010101010111000000010100100111211111222121211122212122222212121112221111221211211111212212222222111211111111", "positions_angstrom": [[0.922, 1.933, 10.063], [8.316, 8.392, 5.623], [4.46, 3.486, 11.882], [0.959, 10.4, 12.405], [1.689, -0.149, 13.87], [6.818, 4.239, 11.108], [6.318, 6.711, 5.445], [5.836, 2.91, 11.236], [1.421, 1.264, 5.699], [6.516, 10.412, 10.465], [6.534, 1.057, 6.124], [5.37, 5.598, 6.136], [3.859, 10.151, 10.283], [4.236, 5.209, 9.896], [8.885, 7.465, 11.001], [1.87, 1.354, 14.507], [9.181, 1.003, 5.765], [1.27, 0.757, 8.996], [7.879, 10.017, 12.7], [8.906, 1.137, 10.812], [0.269, 9.429, 5.899], [5.67, 9.144, 5.931], [7.791, 6.762, 11.994], [3.527, 7.587, 9.212], [2.613, 5.385, 7.74], [5.322, 5.844, 12.421], [7.86, 4.992, 8.301], [8.038, 2.604, 7.481], [4.136, 5.068, 11.534], [3.978, 0.631, 5.899], [2.709, 4.539, 6.355], [9.416, 6.211, 10.155], [3.634, 8.528, 10.556], [3.137, 3.019, 6.653], [5.168, 0.045, 8.197], [8.206, 8.943, 8.524], [0.978, 9.872, 9.805], [0.126, 0.5, 6.282], [1.202, 4.577, 5.763], [2.591, 0.856, 8.069], [3.152, 9.702, 13.711], [9.595, 8.329, 7.945], [6.825, 8.054, 6.206], [2.726, 5.551, 12.085], [2.78, 1.459, 6.568], [5.301, 2.067, 9.938], [8.992, 4.563, 5.961], [6.898, 5.414, 12.275], [10.44, 6.802, 5.971], [6.699, 1.859, 12.151], [10.389, 5.257, 6.444], [0.908, 9.22, 11.295], [3.793, 6.082, 8.58], [10.157, 8.227, 11.658], [9.406, 3.592, 9.971], [7.552, 0.571, 11.52], [3.939, 5.173, 5.468], [8.042, 10.459, 7.958], [7.034, 8.044, 7.835], [0.086, 0.824, 7.894], [4.993, 6.322, 7.537], [9.786, 8.22, 6.33], [7.77, 4.099, 6.951], [8.213, 8.618, 10.09], [9.235, 4.966, 9.17], [5.173, 0.441, 9.735], [6.305, 4.276, 6.293], [5.329, 0.082, 6.574], [10.008, 2.347, 10.811], [7.97, 1.132, 6.846], [10.423, 5.112, 8.078], [2.233, 8.313, 11.36], [0.782, 4.737, 17.148], [10.287, 2.818, 12.338], [5.68, 6.304, 22.099], [8.998, 6.423, 18.394], [10.044, 0.898, 16.348], [3.816, 2.86, 18.591], [5.363, 3.188, 14.919], [7.315, 4.72, 16.815], [8.443, 1.052, 20.336], [1.723, 8.049, 21.725], [4.309, -0.7, 20.626], [7.465, 4.787, 13.641], [9.557, 2.802, 20.626], [2.579, 4.406, 18.235], [5.721, 4.547, 20.143], [7.07, -0.314, 17.739], [1.943, 2.43, 17.04], [3.467, 6.971, 14.725], [8.122, 6.298, 22.151], [2.87, -0.7, 22.15], [3.194, 4.55, 20.338], [4.195, 0.978, 16.42], [0.43, 6.302, 22.097], [9.352, 3.677, 15.7], [5.68, 2.8, 22.101], [0.472, 8.048, 20.14], [2.871, 2.8, 22.153], [1.722, 4.55, 21.725], [8.122, -0.701, 22.149], [6.975, 8.049, 21.726], [4.76, 8.175, 11.638], [1.723, 1.048, 21.725], [11.001, 6.007, 14.016], [0.471, 4.55, 20.139], [9.446, -0.791, 18.426], [7.956, 8.181, 18.073], [3.779, 6.04, 18.499], [3.194, 1.051, 20.337], [8.445, 8.049, 20.336], [8.442, 4.551, 20.335], [5.406, 9.632, 16.865], [7.481, 1.676, 16.065], [9.226, 2.817, 18.442], [3.456, 4.56, 16.426], [8.121, 2.801, 22.153], [5.721, 1.042, 20.143], [4.429, 8.25, 13.609], [0.47, 1.041, 20.141], [9.314, 4.614, 17.585], [0.751, 9.472, 14.826], [6.973, 1.048, 21.727], [1.946, 5.939, 15.413], [0.393, 9.153, 16.734], [7.258, 3.579, 15.198], [8.645, 0.997, 17.728], [3.548, 2.736, 15.457], [4.308, 2.801, 20.629], [0.563, 2.565, 15.61], [2.871, 6.3, 22.151], [5.722, 8.048, 20.143], [5.654, 9.195, 14.88], [9.559, -0.699, 20.624], [6.974, 4.55, 21.727], [3.194, 8.05, 20.336], [0.43, 2.802, 22.095], [4.309, 6.302, 20.626], [5.681, -0.699, 22.099], [0.43, -0.7, 22.097], [4.249, -0.653, 18.476], [3.041, 0.934, 18.111], [1.91, 3.814, 14.688], [9.559, 6.301, 20.624], [1.172, 7.353, 16.612], [8.843, 8.468, 16.244], [7.679, 0.352, 14.51], [9.522, 7.188, 14.665], [1.65, -0.324, 17.749], [6.195, 7.818, 17.301], [5.587, 5.508, 17.656], [1.173, 4.295, 12.277]]}, "run_times": ["melt and quench of 2 cells with the learned potential PET-MAD, 64 runs (152 atoms): 1,968 to 5,319 s each on 4 vCPUs (AMD EPYC, Intel Xeon).", "r²SCAN relaxation, 122 runs (152 atoms): 125 to 1,780 s each on 16 vCPUs (AMD EPYC, Intel Xeon).", "HSE06 single point, 4 runs (152 atoms): 335 to 426 s each on 16 vCPUs (AMD EPYC)."]}